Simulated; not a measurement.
{"reaction": "SiCl3(OSiH3) → SiCl2(OSiH3) + Cl", "what": "Loss of Cl from trichloro(siloxy)silane as a radical, in the gas", "ligands": {"OSiH3": "siloxo"}, "about": "Each species is calculated as one uncharged molecule in vacuum, in its lowest form found, whatever its form in a real solid, liquid or vapour. Molecules are chosen to fill series, and some have never been made.", "series": ["Loss of Cl from MCl3(OSiH3) as a radical, in the gas", "Loss of X from Si(OSiH3)X3 as a radical, in the gas", "Loss of Cl from SiCl3Z as a radical, in the gas"], "method": {"program": "The DFT code, in Gaussian basis sets, with all electrons and scalar relativity (X2C).", "structures": "Shapes, conformers and spins were searched with the learned potential OrbMol-v2. The lowest few of each spin were then relaxed in PBE0-D3(BJ), which also gave the harmonic vibrations. That used x2c-TZVPPall on C and H, and the energies' basis on other atoms.", "energies": "Single points on those structures, each with a search for lower electronic states, in x2c-TZVPPall (quadruple zeta from K on) with added diffuse functions, and with no counterpoise correction. Open shells are unrestricted, and so is a singlet where that lowers it. Each species has the spin that is lowest in ωB97M-V, which is the main method. ωB97M(2) is a double hybrid.", "CCSD(T)": "On restricted Hartree–Fock orbitals, in x2c-TZVPPall, plus MP2's change on going to x2c-QZVPPall with added diffuse functions. Hf to Hg instead have cc-pwCVTZ-PP and cc-pwCVQZ-PP, with core potentials. The valence is correlated, with any shells just under it, and the rest is frozen. It isn't extrapolated to a complete basis.", "thermal_terms": "An ideal gas at 1 bar, of rigid rotors with PBE0-D3(BJ)'s unscaled harmonic vibrations. The entropy of modes under about 100 cm⁻¹ is damped by Grimme's formula. Only one conformer counts, so entropies and free energies of floppy molecules are rough. All the methods share these terms, and the spin–orbit shift.", "charges_and_bond_orders": "Intrinsic charges and spin populations come from the DFT code's own form of intrinsic atomic orbitals, and bond orders are Wiberg–Mayer indices in similar orbitals.", "spin_orbit_coupling": "Only degenerate radicals' first-order lowering is counted, from their PBE0 orbitals, or for a free atom from the DFT code's built-in PBE atom."}, "check_against_measurements": "On 36 measured main-group bond enthalpies (nearly all to H, halogens or alkyls, and none of them to Ga or In), ωB97M-V is off by a mean of 10 kJ/mol (3.1%), and passes the marks that were set beforehand. Its changes between like molecules are 18% off, and 40 of the 40 clear ones have the right sign. The other methods' mean errors are PBE0-D3(BJ) 4.7% on 39, r²SCAN-D4 5.4% on 39, ωB97M(2) 3.3%, CCSD(T) 3.3% on 38. Cases that the two ωB97M functionals were probably fitted to don't count for those.", "check_of_the_search": "Of 139 random reactions that were searched again, with 2.5 times the effort and other random starts, 0 of 263 species and 2 of 32 saddles came out over 4 kJ/mol lower. The largest fall in a barrier was 41 kJ/mol (13%). The reaction enthalpies moved by a mean of 0.1 kJ/mol (0.04%). That leaves out 1 whose repeat hadn't ended.", "products_less_reactants": {"enthalpy_at_298_K_kJ_per_mol": {"ωB97M-V": 476.7, "PBE0-D3(BJ)": 457.5, "r²SCAN-D4": 455.8, "ωB97M(2)": 471.5, "CCSD(T)": 466.1}, "agreement": "The 5 values agree on its sign. They span 21 kJ/mol, or 4% of ωB97M-V's.", "its_parts_kJ_per_mol": {"ωB97M-V electronic energy": 483.9, "spin–orbit shift": -3.7, "PBE0-D3(BJ) zero-point energy": -6.5, "heating to 298 K": 2.9}, "PBE0-D3(BJ)_entropy_at_298_K_J_per_mol_K": 149, "ωB97M-V_Gibbs_energy_at_1_bar_kJ_per_mol": {"298 K": 432, "500 K": 402, "700 K": 372}, "D3(BJ)_dispersion's_part_of_PBE0's_value_kJ_per_mol": 7.1}, "the_broken_bond_in_PBE0-D3(BJ)": {"ligand": "Cl", "distances_Å": {"Si–Cl": 2.029}, "bond_order": 0.89, "relaxed_force_constant_N_per_m": 296, "ligand's_intrinsic_charge_e": -0.3, "ligand's_Bader_charge_e": -0.75, "electronic_energy_to_part_the_unrelaxed_fragments_kJ_per_mol": 466, "their_relaxation_afterwards_kJ_per_mol": {"the rest": -2, "the ligand": 0}}, "ceilings_on_the_rate": {"method": "A rough ceiling, as no path was searched: the equilibrium constant, times the rate at which the two products would rejoin if every collision of hard spheres 5 Å across did so, and at most kT/h. A barrier to rejoining, a change of spin or the need to line up makes the real rate lower, perhaps by powers of ten. It's the forward rate alone, in the high-pressure limit, so a small molecule at a reactor's pressure can be far slower, and a surface far faster. The rates aren't checked against measurements, and an error of 10 kJ/mol changes one 8-fold at 300 °C. The methods share their entropies, whose error can be tenfold too, and isn't in the spread.", "200 °C": {"log10_of_the_rate_per_s": {"ωB97M-V": -35.0, "PBE0-D3(BJ)": -32.8, "r²SCAN-D4": -32.7, "ωB97M(2)": -34.4, "CCSD(T)": -33.8}, "spread_across_methods_in_powers_of_ten": 2.3, "in_ωB97M-V": {"set_by": "the products' parting", "ΔH_kJ_per_mol": 477, "log10_of_the_prefactor_of_exp(−ΔH/RT)_per_s": 17.7}}, "300 °C": {"log10_of_the_rate_per_s": {"ωB97M-V": -25.8, "PBE0-D3(BJ)": -24.1, "r²SCAN-D4": -23.9, "ωB97M(2)": -25.3, "CCSD(T)": -24.8}, "spread_across_methods_in_powers_of_ten": 1.9, "in_ωB97M-V": {"set_by": "the products' parting", "ΔH_kJ_per_mol": 477, "log10_of_the_prefactor_of_exp(−ΔH/RT)_per_s": 17.7}}, "400 °C": {"log10_of_the_rate_per_s": {"ωB97M-V": -19.4, "PBE0-D3(BJ)": -17.9, "r²SCAN-D4": -17.8, "ωB97M(2)": -19.0, "CCSD(T)": -18.6}, "spread_across_methods_in_powers_of_ten": 1.6, "in_ωB97M-V": {"set_by": "the products' parting", "ΔH_kJ_per_mol": 477, "log10_of_the_prefactor_of_exp(−ΔH/RT)_per_s": 17.6}}}, "species": [{"species": "SiCl3(OSiH3)", "name": "trichloro(siloxy)silane", "formula": "H3Cl3OSi2", "spin": "singlet", "starts_relaxed": {"by the learned potential": 16, "by DFT, until clearly higher": 2}, "in_PBE0-D3(BJ)": {"bonds_to_the_centre": [{"ligand": "Cl", "count": 3, "distances_Å": {"Si–Cl": 2.029}, "bond_order": 0.89, "relaxed_force_constant_N_per_m": 296, "ligand's_intrinsic_charge_e": -0.3}, {"ligand": "OSiH3", "count": 1, "distances_Å": {"Si–O": 1.598}, "bond_order": 0.8, "relaxed_force_constant_N_per_m": 537, "ligand's_intrinsic_charge_e": -0.43}], "angles_degrees": {"Cl–Si–Cl": [109], "Cl–Si–O": [109, 110]}, "centre's_charge_e": {"intrinsic": 1.33, "Bader": 3.07}, "dipole_moment_D": 1.46, "highest_filled_level_eV": -9.32, "orbital_gap_eV": 8.68, "zero_point_energy_kJ_per_mol": 94.1, "entropy_at_298_K_J_per_mol_K": 405, "strongest_harmonic_infrared_bands_[cm⁻¹,km/mol]": [[612, 177], [624, 181], [963, 418], [1138, 498], [2242, 158]], "atoms_Å": "Si 0.000 0.000 0.000; Cl 1.620 -0.366 -1.165; Cl -0.055 1.982 0.434; Cl 0.157 -1.059 1.715; Si -2.328 -0.149 -2.048; O -1.338 -0.436 -0.758; H -2.879 1.222 -1.941; H -3.413 -1.151 -1.995; H -1.550 -0.289 -3.301"}}, {"species": "SiCl2(OSiH3)", "name": "dichloro(siloxo)silicon", "formula": "H3Cl2OSi2", "spin": "doublet", "⟨S²⟩_in_ωB97M-V": 0.751, "starts_relaxed": {"by the learned potential": 24, "by DFT, until clearly higher": 5}, "in_PBE0-D3(BJ)": {"bonds_to_the_centre": [{"ligand": "Cl", "count": 1, "distances_Å": {"Si–Cl": 2.049}, "bond_order": 0.96, "relaxed_force_constant_N_per_m": 264, "ligand's_intrinsic_charge_e": -0.29}, {"ligand": "Cl", "count": 1, "distances_Å": {"Si–Cl": 2.059}, "bond_order": 0.94, "relaxed_force_constant_N_per_m": 257, "ligand's_intrinsic_charge_e": -0.31}, {"ligand": "OSiH3", "count": 1, "distances_Å": {"Si–O": 1.613}, "bond_order": 0.85, "relaxed_force_constant_N_per_m": 491, "ligand's_intrinsic_charge_e": -0.43}], "angles_degrees": {"Cl–Si–Cl": [109], "Cl–Si–O": [109, 110]}, "centre's_charge_e": {"intrinsic": 1.03, "Bader": 2.31}, "centre's_intrinsic_spin_population": 0.73, "dipole_moment_D": 1.45, "highest_filled_level_eV": -6.8, "orbital_gap_eV": 3.76, "zero_point_energy_kJ_per_mol": 87.6, "entropy_at_298_K_J_per_mol_K": 389, "strongest_harmonic_infrared_bands_[cm⁻¹,km/mol]": [[577, 174], [952, 130], [962, 455], [1105, 444], [2240, 163]], "atoms_Å": "Si 0.000 0.000 0.000; Cl -0.979 -1.672 0.666; Cl -0.564 1.619 1.139; Si 3.013 0.463 0.614; O 1.589 -0.236 0.146; H 3.012 0.640 2.085; H 4.101 -0.450 0.203; H 3.164 1.777 -0.054"}}, {"species": "Cl", "name": "chlorine atom", "formula": "Cl", "smiles": "[Cl]", "spin": "doublet", "⟨S²⟩_in_ωB97M-V": 0.752}], "run_times": ["search over shapes, conformers and spins, with the learned potential OrbMol-v2, 2 runs (8 to 9 atoms): 29 to 31 s each on 4 vCPUs (AMD EPYC).", "PBE0-D3(BJ) relaxations and vibrations, in the DFT code, 3 runs (1 to 9 atoms): 5 to 585 s each on 4 vCPUs (AMD EPYC, Intel Xeon).", "single points in four functionals, with PBE0's charges and bond orders, in the DFT code, 3 runs (1 to 9 atoms): 7 to 53 s each on 4 vCPUs (AMD EPYC, Intel Xeon).", "CCSD(T) in a triple-zeta basis, and MP2 in a quadruple-zeta one, in the DFT code (9 atoms): 37 s on 16 vCPUs (AMD EPYC).", "CCSD(T) in a triple-zeta basis, and MP2 in a quadruple-zeta one, in the DFT code (8 atoms): 136 s on 8 vCPUs (AMD EPYC).", "CCSD(T) in a triple-zeta basis, and MP2 in a quadruple-zeta one, in the DFT code (1 atoms): 4 s on 4 vCPUs (AMD EPYC).", "PBE0-D3(BJ) single points of the two unrelaxed fragments, in the DFT code (8 atoms): 5 s on 4 vCPUs (AMD EPYC)."]}